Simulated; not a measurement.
{"formula": "NdOF", "space_group": "R-3m", "property": "refractive index and optical absorption", "method": {"name": "r²SCAN by independent particles, moved to HSE06's gap, without excitons, local fields, phonons or spin–orbit coupling", "program": "our DFT code"}, "notes": ["The 4f electrons of Nd are held in the core, so every transition from or to them is missing, and the real crystal can absorb light below these onsets.", "The onsets share the error of HSE06's gap. In our tests on 19 crystals other than halides to which it gave over 6 eV, HSE06 missed the measured gap, mostly an edge of absorption, by 0.65 eV on average, and was usually too narrow.", "Coordinates of k are in the reciprocal axes of the conventional cell.", "The remaining notes are on the crystal's structure and ground state.", "Nd is calculated as trivalent, with its 4f electrons held in the core, so their moment and levels are left out. Its PAW file is pslibrary's, regenerated with an added f projector that was set by agreement with VASP.", "The gap in r²SCAN is usually too narrow, but the 4f levels that are left out, above all Pr's and Tb's, can really lie inside a wide gap, and make the real one narrower still."], "structure": {"cell": {"a": 3.967, "c": 19.748}, "sites": [["Nd", "6c", 0, 0, 0.242], ["O", "6c", 0, 0, 0.1216], ["F", "6c", 0, 0, 0.3698]], "relaxed_in": "r²SCAN", "starting_structure": "a measured one from the Crystallography Open Database"}, "values": {"refractive_index_at_long_wavelengths": 1.81, "electronic_permittivity": 3.28, "refractive_index_at_589_nm": 1.83, "refractive_index_at_589_nm_by_polarisation": {"across c": 1.84, "along c": 1.81}, "birefringence_at_long_wavelengths": 0.03, "birefringence_at_589_nm": 0.032, "abbe_number": 52, "onset_of_direct_absorption_at_1_per_μm_eV": 6.05, "onset_above_band_gap_eV": 0.03, "onset_of_direct_absorption_at_10_per_μm_eV": 7.03, "direct_absorption_at_589_nm_per_μm": 0, "efficiency_of_an_ideal_solar_cell_0.5_μm_thick_by_direct_absorption_percent": 0.0}, "measured": ["Measured on NdOF (phase not stated): refractive index 1.82 (at 589 nm)."], "ground_state": {"method": "r²SCAN", "program": "our DFT code", "energy_above_hull_meV_per_atom": 0, "magnetic_order_without_4f_moments": "none"}, "notes_on_the_results": {"notes": ["Every transition is moved up by 1.08 eV, which makes the least direct gap 6.03 eV, as in HSE06. That is also its band gap.", "The transition across r²SCAN's least direct gap, at a point near k = (0.34, 0.34, 0), is weak: its Kane energy 2|p|²/m is 0.13 eV, as a mean over polarisations (0.00 across c and 0.40 along c). The first transition at that point whose mean Kane energy is 1 eV or more lies 1.21 eV higher.", "Some polarisation reaches 1 per μm at 6.03 eV, and at 6.80 eV all of them do, a spread of 0.78 eV. By axis, it is first reached at 6.80 eV across c and 6.03 eV along c.", "Up to 13 eV, the mean ε₂, smoothed, has peaks of 4.4 at 8.7 eV, 4.4 at 9.6 eV, 6.1 at 11.1 eV and 5.4 at 11.8 eV."], "on_the_method": {"known_error": "We have no test with 4f electrons held in the core, and in our tests on 54 other crystals with direct gaps over 1.2 eV, it missed the refractive index measured below the gap by 3% on average."}}, "run_times": {"this_property": ["Our DFT code, HSE06 single point with band energies (6 atoms, 64 k-points, bands at 3 k-points): 17 s on 16 vCPUs (AMD EPYC).", "Our DFT code, r²SCAN single point with independent-particle optics, 2 runs (6 atoms, 196 k-points): 6 s (1 k-point for the optics, 23 empty bands) and 79 s (30 empty bands) on 4 vCPUs (AMD EPYC).", "Together these used 10 vCPU-minutes."]}}